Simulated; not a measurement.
{"series": "Selective deposition: thiophene on each surface", "what_changes": "the surface", "about": "These values are gathered from the members' own records, and the series may have further members that aren't given here. A pair of members is compared in the methods that have both. The methods disagree on it if two put it in opposite orders, each by more than any stated margin, and it's otherwise too close to tell if one is within that margin. Signs are counted likewise. A percentage is null where the mean size is within the margin. Agreement between methods doesn't show that they're right.", "quantities": [{"quantity": "the whole molecule's adsorption energy, in eV", "methods_and_checks": ["Plane-wave PAW DFT on slabs in the DFT code. Learned potentials proposed the structures, r²SCAN+rVV10 converged them, and any other method is a single point on those. Energies have no zero-point terms. The fastest of the searched reactions is taken for each member, by transition-state theory at 250 °C and 10 Pa, so its sort can change along the series. No rate can exceed the gas's collisions with a site. A star marks what is bound to the surface, and an amorphous face is one small patch, whose sites may not be typical. A product can fall back until its by-product leaves, or until a further step uses it up, which is assumed to take a second. An H atom that splits off an arriving molecule on a metal is assumed not to return. This method's transition states missed our check against measurements: r²SCAN+rVV10 put 18 of 19, mostly of small molecules on silicon and metals, lower against the gas than experiments do, and was off by 0.38 eV on average (76% of their mean size, or 3.7 decades in a rate at 250 °C), and rev-vdW-DF2 by 0.30 eV (59%). A second check judged r²SCAN+rVV10's mean errors by pass marks that we fixed beforehand. Its measurements are mostly of small molecules, and its desorptions mostly of weakly bound ones, near 200 K. The 55 free-energy barriers to desorption from metals were 22% off, mostly too high, which passes, but is no better than guessing one value for all (rev-vdW-DF2 was 30% off, mostly too low, and misses). Without Au and Ag r²SCAN+rVV10's error is 32%, which would miss. The 31 on bare oxides and graphite were 18% off, which passes (rev-vdW-DF2 was 29% off, and misses). The 20 prefactors of desorption were 1.5 decades off, mostly too high, which only just passes, but is no better than guessing one value for all. The 16 free-energy barriers to a first reaction on metals were 26% off, mostly too low, which misses (rev-vdW-DF2 was 26% off, mostly too low, and misses). The 14 free-energy barriers to a layer's decomposition on metals were 51% off, mostly too high, which misses, and is no better than guessing one value for all (rev-vdW-DF2 was 50% off, and misses). The worst was four times too high, in a perfect layer that left its fragments no free site, and 3 more layers gave no value. The 10 chances that a precursor reacts at a collision were 4.2 decades off, too high in 8, which misses, and is no better than guessing one value for all (rev-vdW-DF2 was 4.0 decades off, too high in 8, and misses). About half of those references are our estimates from the dose that saturates a face, whereas the calculation is for its best site. The 12 chances that H₂ or CH₄ reacts at a collision with a metal were 1.6 decades off, too high in 12, which passes (rev-vdW-DF2 was 1.0 decades off, too high in 10, and passes). The 43 full layers' densities were 27% off, which misses. On metals the outcome was right for 42 of 43 molecules that react on heating, and 18 of 27 that leave whole, which misses. Another 5 of its slowest cases hadn't ended. No rate was checked for a precursor of Mo, Ru or Hf, on a native oxide, or for any precursor on a layer. These are calculated steps on ideal slabs, and no forecast of whether or where a film grows, even where the methods agree. A rule that we built on such steps called 22 of 50 published cases of selective deposition rightly (44%), where always saying “no selectivity” gets 25."], "members": [{"member": "amorphous Al₂O₃ with 7.2 OH per nm²", "note": "One of the face's protons moved to, or well towards, another atom under the bound molecule. The binding includes that, and no barrier to it was searched for.", "r²SCAN+rVV10": -0.73, "rev-vdW-DF2": -0.65, "optB88-vdW": -0.8, "HSE06-D3(BJ)": -0.89, "ωB97M-V": -0.77}, {"member": "amorphous HfO₂ with 6.7 OH per nm²", "r²SCAN+rVV10": -0.78, "rev-vdW-DF2": -0.63, "optB88-vdW": -0.83, "HSE06-D3(BJ)": -0.97, "ωB97M-V": -0.86}, {"member": "amorphous SiO₂ with 4.1 OH per nm²", "r²SCAN+rVV10": -0.69, "rev-vdW-DF2": -0.65, "optB88-vdW": -0.84, "HSE06-D3(BJ)": -0.81, "ωB97M-V": -0.71}, {"member": "amorphous Si₃N₄ with 4.3 NH₂ and 4.3 NH per nm²", "r²SCAN+rVV10": -0.55, "rev-vdW-DF2": -0.49, "optB88-vdW": -0.62, "HSE06-D3(BJ)": -0.67, "ωB97M-V": -0.61}, {"member": "bare Cu(111)", "r²SCAN+rVV10": -0.84, "rev-vdW-DF2": -0.59, "optB88-vdW": -0.64}, {"member": "bare Mo(110)", "r²SCAN+rVV10": -2.88, "rev-vdW-DF2": -2.63, "optB88-vdW": -2.47}, {"member": "bare Ru(0001)", "r²SCAN+rVV10": -2.95, "rev-vdW-DF2": -2.62, "optB88-vdW": -2.44}, {"member": "bare TiN(100)", "r²SCAN+rVV10": -1.3, "rev-vdW-DF2": -0.91, "optB88-vdW": -1.06}, {"member": "bare W(110)", "r²SCAN+rVV10": -3.07, "rev-vdW-DF2": -2.73, "optB88-vdW": -2.54}, {"member": "methylated amorphous SiO₂ (a model of SiOCH), with 2.8 Si–CH₃ and 1.4 OH per nm²", "r²SCAN+rVV10": -0.56, "rev-vdW-DF2": -0.51, "optB88-vdW": -0.72, "HSE06-D3(BJ)": -0.68, "ωB97M-V": -0.62}], "agreement": {"margin": 0.03, "all methods": {"on_each_member's_sign": {"agree": 10, "disagree": 0}, "on_each_pair's_order": {"agree": 35, "disagree": 5, "too_close_to_tell": 5}}, "rev-vdW-DF2 against r²SCAN+rVV10": {"on_each_member's_sign": {"agree": 10, "disagree": 0}, "on_each_pair's_order": {"agree": 37, "disagree": 3, "too_close_to_tell": 5}, "mean_difference": 0.194, "mean_absolute_difference_as_percent_of_the_mean_size": 13.5, "mean_absolute_difference_in_changes_between_members_as_percent_of_their_mean_size": 13.7}, "optB88-vdW against r²SCAN+rVV10": {"on_each_member's_sign": {"agree": 10, "disagree": 0}, "on_each_pair's_order": {"agree": 35, "disagree": 5, "too_close_to_tell": 5}, "mean_difference": 0.139, "mean_absolute_difference_as_percent_of_the_mean_size": 16.7, "mean_absolute_difference_in_changes_between_members_as_percent_of_their_mean_size": 27.6}, "HSE06-D3(BJ) against r²SCAN+rVV10": {"on_each_member's_sign": {"agree": 5, "disagree": 0}, "on_each_pair's_order": {"agree": 9, "disagree": 0, "too_close_to_tell": 1}, "mean_difference": -0.142, "mean_absolute_difference_as_percent_of_the_mean_size": 21.5, "mean_absolute_difference_in_changes_between_members_as_percent_of_their_mean_size": 28.6}, "ωB97M-V against r²SCAN+rVV10": {"on_each_member's_sign": {"agree": 5, "disagree": 0}, "on_each_pair's_order": {"agree": 9, "disagree": 0, "too_close_to_tell": 1}, "mean_difference": -0.052, "mean_absolute_difference_as_percent_of_the_mean_size": 7.9, "mean_absolute_difference_in_changes_between_members_as_percent_of_their_mean_size": 22.2}}}, {"quantity": "the energy of the fastest reaction's top, from the reactants, in eV", "methods_and_checks": ["Plane-wave PAW DFT on slabs in the DFT code. Learned potentials proposed the structures, r²SCAN+rVV10 converged them, and any other method is a single point on those. Energies have no zero-point terms. The fastest of the searched reactions is taken for each member, by transition-state theory at 250 °C and 10 Pa, so its sort can change along the series. No rate can exceed the gas's collisions with a site. A star marks what is bound to the surface, and an amorphous face is one small patch, whose sites may not be typical. A product can fall back until its by-product leaves, or until a further step uses it up, which is assumed to take a second. An H atom that splits off an arriving molecule on a metal is assumed not to return. This method's transition states missed our check against measurements: r²SCAN+rVV10 put 18 of 19, mostly of small molecules on silicon and metals, lower against the gas than experiments do, and was off by 0.38 eV on average (76% of their mean size, or 3.7 decades in a rate at 250 °C), and rev-vdW-DF2 by 0.30 eV (59%). A second check judged r²SCAN+rVV10's mean errors by pass marks that we fixed beforehand. Its measurements are mostly of small molecules, and its desorptions mostly of weakly bound ones, near 200 K. The 55 free-energy barriers to desorption from metals were 22% off, mostly too high, which passes, but is no better than guessing one value for all (rev-vdW-DF2 was 30% off, mostly too low, and misses). Without Au and Ag r²SCAN+rVV10's error is 32%, which would miss. The 31 on bare oxides and graphite were 18% off, which passes (rev-vdW-DF2 was 29% off, and misses). The 20 prefactors of desorption were 1.5 decades off, mostly too high, which only just passes, but is no better than guessing one value for all. The 16 free-energy barriers to a first reaction on metals were 26% off, mostly too low, which misses (rev-vdW-DF2 was 26% off, mostly too low, and misses). The 14 free-energy barriers to a layer's decomposition on metals were 51% off, mostly too high, which misses, and is no better than guessing one value for all (rev-vdW-DF2 was 50% off, and misses). The worst was four times too high, in a perfect layer that left its fragments no free site, and 3 more layers gave no value. The 10 chances that a precursor reacts at a collision were 4.2 decades off, too high in 8, which misses, and is no better than guessing one value for all (rev-vdW-DF2 was 4.0 decades off, too high in 8, and misses). About half of those references are our estimates from the dose that saturates a face, whereas the calculation is for its best site. The 12 chances that H₂ or CH₄ reacts at a collision with a metal were 1.6 decades off, too high in 12, which passes (rev-vdW-DF2 was 1.0 decades off, too high in 10, and passes). The 43 full layers' densities were 27% off, which misses. On metals the outcome was right for 42 of 43 molecules that react on heating, and 18 of 27 that leave whole, which misses. Another 5 of its slowest cases hadn't ended. No rate was checked for a precursor of Mo, Ru or Hf, on a native oxide, or for any precursor on a layer. These are calculated steps on ideal slabs, and no forecast of whether or where a film grows, even where the methods agree. A rule that we built on such steps called 22 of 50 published cases of selective deposition rightly (44%), where always saying “no selectivity” gets 25."], "members": [{"member": "bare Cu(111)", "note": "thiophene → C₄H₃S* + H*, by C–H scission. Another reaction is quicker, but mostly turns back (thiophene → C₄H₄S*, with its ring open).", "r²SCAN+rVV10": 0.41, "rev-vdW-DF2": 0.76, "optB88-vdW": 0.84}, {"member": "bare Mo(110)", "note": "thiophene → C₄H₄S*, with its ring open. Its saddle is very loose, or another motion's.", "r²SCAN+rVV10": -2.82, "rev-vdW-DF2": -2.58, "optB88-vdW": -2.45}, {"member": "bare Ru(0001)", "note": "thiophene → C₄H₄S*, with its ring open.", "r²SCAN+rVV10": -2.72, "rev-vdW-DF2": -2.42, "optB88-vdW": -2.19}, {"member": "bare TiN(100)", "note": "thiophene → C₄H₃S* + H*, by C–H scission, on the face's metal atoms. Another reaction is quicker, but mostly turns back (thiophene → C₄H₄S*, with its ring open).", "r²SCAN+rVV10": 0.54, "rev-vdW-DF2": 0.8, "optB88-vdW": 0.66}, {"member": "bare W(110)", "note": "thiophene → C₄H₄S*, with its ring open. Its saddle is very loose, or another motion's.", "r²SCAN+rVV10": -3.0, "rev-vdW-DF2": -2.65, "optB88-vdW": -2.47}], "agreement": {"margin": 0.03, "all methods": {"on_each_member's_sign": {"agree": 5, "disagree": 0}, "on_each_pair's_order": {"agree": 8, "disagree": 1, "too_close_to_tell": 1}}, "rev-vdW-DF2 against r²SCAN+rVV10": {"on_each_member's_sign": {"agree": 5, "disagree": 0}, "on_each_pair's_order": {"agree": 10, "disagree": 0}, "mean_difference": 0.3, "mean_absolute_difference_as_percent_of_the_mean_size": 15.8, "mean_absolute_difference_in_changes_between_members_as_percent_of_their_mean_size": 3.0}, "optB88-vdW against r²SCAN+rVV10": {"on_each_member's_sign": {"agree": 5, "disagree": 0}, "on_each_pair's_order": {"agree": 8, "disagree": 1, "too_close_to_tell": 1}, "mean_difference": 0.396, "mean_absolute_difference_as_percent_of_the_mean_size": 20.9, "mean_absolute_difference_in_changes_between_members_as_percent_of_their_mean_size": 9.5}}}, {"quantity": "the fastest reaction's barrier from the bound molecule, in eV", "methods_and_checks": ["Plane-wave PAW DFT on slabs in the DFT code. Learned potentials proposed the structures, r²SCAN+rVV10 converged them, and any other method is a single point on those. Energies have no zero-point terms. The fastest of the searched reactions is taken for each member, by transition-state theory at 250 °C and 10 Pa, so its sort can change along the series. No rate can exceed the gas's collisions with a site. A star marks what is bound to the surface, and an amorphous face is one small patch, whose sites may not be typical. A product can fall back until its by-product leaves, or until a further step uses it up, which is assumed to take a second. An H atom that splits off an arriving molecule on a metal is assumed not to return. This method's transition states missed our check against measurements: r²SCAN+rVV10 put 18 of 19, mostly of small molecules on silicon and metals, lower against the gas than experiments do, and was off by 0.38 eV on average (76% of their mean size, or 3.7 decades in a rate at 250 °C), and rev-vdW-DF2 by 0.30 eV (59%). A second check judged r²SCAN+rVV10's mean errors by pass marks that we fixed beforehand. Its measurements are mostly of small molecules, and its desorptions mostly of weakly bound ones, near 200 K. The 55 free-energy barriers to desorption from metals were 22% off, mostly too high, which passes, but is no better than guessing one value for all (rev-vdW-DF2 was 30% off, mostly too low, and misses). Without Au and Ag r²SCAN+rVV10's error is 32%, which would miss. The 31 on bare oxides and graphite were 18% off, which passes (rev-vdW-DF2 was 29% off, and misses). The 20 prefactors of desorption were 1.5 decades off, mostly too high, which only just passes, but is no better than guessing one value for all. The 16 free-energy barriers to a first reaction on metals were 26% off, mostly too low, which misses (rev-vdW-DF2 was 26% off, mostly too low, and misses). The 14 free-energy barriers to a layer's decomposition on metals were 51% off, mostly too high, which misses, and is no better than guessing one value for all (rev-vdW-DF2 was 50% off, and misses). The worst was four times too high, in a perfect layer that left its fragments no free site, and 3 more layers gave no value. The 10 chances that a precursor reacts at a collision were 4.2 decades off, too high in 8, which misses, and is no better than guessing one value for all (rev-vdW-DF2 was 4.0 decades off, too high in 8, and misses). About half of those references are our estimates from the dose that saturates a face, whereas the calculation is for its best site. The 12 chances that H₂ or CH₄ reacts at a collision with a metal were 1.6 decades off, too high in 12, which passes (rev-vdW-DF2 was 1.0 decades off, too high in 10, and passes). The 43 full layers' densities were 27% off, which misses. On metals the outcome was right for 42 of 43 molecules that react on heating, and 18 of 27 that leave whole, which misses. Another 5 of its slowest cases hadn't ended. No rate was checked for a precursor of Mo, Ru or Hf, on a native oxide, or for any precursor on a layer. These are calculated steps on ideal slabs, and no forecast of whether or where a film grows, even where the methods agree. A rule that we built on such steps called 22 of 50 published cases of selective deposition rightly (44%), where always saying “no selectivity” gets 25."], "members": [{"member": "bare Cu(111)", "note": "thiophene → C₄H₃S* + H*, by C–H scission. Another reaction is quicker, but mostly turns back (thiophene → C₄H₄S*, with its ring open).", "r²SCAN+rVV10": 1.25, "rev-vdW-DF2": 1.35, "optB88-vdW": 1.48}, {"member": "bare Mo(110)", "note": "thiophene → C₄H₄S*, with its ring open. Its saddle is very loose, or another motion's.", "r²SCAN+rVV10": 0.05, "rev-vdW-DF2": 0.05, "optB88-vdW": 0.02}, {"member": "bare Ru(0001)", "note": "thiophene → C₄H₄S*, with its ring open.", "r²SCAN+rVV10": 0.24, "rev-vdW-DF2": 0.21, "optB88-vdW": 0.25}, {"member": "bare TiN(100)", "note": "thiophene → C₄H₃S* + H*, by C–H scission, on the face's metal atoms. Another reaction is quicker, but mostly turns back (thiophene → C₄H₄S*, with its ring open).", "r²SCAN+rVV10": 1.83, "rev-vdW-DF2": 1.71, "optB88-vdW": 1.72}, {"member": "bare W(110)", "note": "thiophene → C₄H₄S*, with its ring open. Its saddle is very loose, or another motion's.", "r²SCAN+rVV10": 0.08, "rev-vdW-DF2": 0.08, "optB88-vdW": 0.07}], "agreement": {"margin": 0.03, "all methods": {"on_each_member's_sign": {"agree": 4, "disagree": 0, "too_close_to_tell": 1}, "on_each_pair's_order": {"agree": 9, "disagree": 0, "too_close_to_tell": 1}}, "rev-vdW-DF2 against r²SCAN+rVV10": {"on_each_member's_sign": {"agree": 5, "disagree": 0}, "on_each_pair's_order": {"agree": 9, "disagree": 0, "too_close_to_tell": 1}, "mean_difference": -0.01, "mean_absolute_difference_as_percent_of_the_mean_size": 7.2, "mean_absolute_difference_in_changes_between_members_as_percent_of_their_mean_size": 9.9}, "optB88-vdW against r²SCAN+rVV10": {"on_each_member's_sign": {"agree": 4, "disagree": 0, "too_close_to_tell": 1}, "on_each_pair's_order": {"agree": 9, "disagree": 0, "too_close_to_tell": 1}, "mean_difference": 0.018, "mean_absolute_difference_as_percent_of_the_mean_size": 11.3, "mean_absolute_difference_in_changes_between_members_as_percent_of_their_mean_size": 15.2}}}, {"quantity": "the fastest reaction's effective free-energy barrier G at 250 °C and 10 Pa, in eV, such that its rate for a site is (kT/h) exp(−G/kT)", "methods_and_checks": ["Plane-wave PAW DFT on slabs in the DFT code. Learned potentials proposed the structures, r²SCAN+rVV10 converged them, and any other method is a single point on those. Energies have no zero-point terms. The fastest of the searched reactions is taken for each member, by transition-state theory at 250 °C and 10 Pa, so its sort can change along the series. No rate can exceed the gas's collisions with a site. A star marks what is bound to the surface, and an amorphous face is one small patch, whose sites may not be typical. A product can fall back until its by-product leaves, or until a further step uses it up, which is assumed to take a second. An H atom that splits off an arriving molecule on a metal is assumed not to return. This method's transition states missed our check against measurements: r²SCAN+rVV10 put 18 of 19, mostly of small molecules on silicon and metals, lower against the gas than experiments do, and was off by 0.38 eV on average (76% of their mean size, or 3.7 decades in a rate at 250 °C), and rev-vdW-DF2 by 0.30 eV (59%). A second check judged r²SCAN+rVV10's mean errors by pass marks that we fixed beforehand. Its measurements are mostly of small molecules, and its desorptions mostly of weakly bound ones, near 200 K. The 55 free-energy barriers to desorption from metals were 22% off, mostly too high, which passes, but is no better than guessing one value for all (rev-vdW-DF2 was 30% off, mostly too low, and misses). Without Au and Ag r²SCAN+rVV10's error is 32%, which would miss. The 31 on bare oxides and graphite were 18% off, which passes (rev-vdW-DF2 was 29% off, and misses). The 20 prefactors of desorption were 1.5 decades off, mostly too high, which only just passes, but is no better than guessing one value for all. The 16 free-energy barriers to a first reaction on metals were 26% off, mostly too low, which misses (rev-vdW-DF2 was 26% off, mostly too low, and misses). The 14 free-energy barriers to a layer's decomposition on metals were 51% off, mostly too high, which misses, and is no better than guessing one value for all (rev-vdW-DF2 was 50% off, and misses). The worst was four times too high, in a perfect layer that left its fragments no free site, and 3 more layers gave no value. The 10 chances that a precursor reacts at a collision were 4.2 decades off, too high in 8, which misses, and is no better than guessing one value for all (rev-vdW-DF2 was 4.0 decades off, too high in 8, and misses). About half of those references are our estimates from the dose that saturates a face, whereas the calculation is for its best site. The 12 chances that H₂ or CH₄ reacts at a collision with a metal were 1.6 decades off, too high in 12, which passes (rev-vdW-DF2 was 1.0 decades off, too high in 10, and passes). The 43 full layers' densities were 27% off, which misses. On metals the outcome was right for 42 of 43 molecules that react on heating, and 18 of 27 that leave whole, which misses. Another 5 of its slowest cases hadn't ended. No rate was checked for a precursor of Mo, Ru or Hf, on a native oxide, or for any precursor on a layer. These are calculated steps on ideal slabs, and no forecast of whether or where a film grows, even where the methods agree. A rule that we built on such steps called 22 of 50 published cases of selective deposition rightly (44%), where always saying “no selectivity” gets 25."], "members": [{"member": "bare Cu(111)", "note": "thiophene → C₄H₃S* + H*, by C–H scission. Another reaction is quicker, but mostly turns back (thiophene → C₄H₄S*, with its ring open). No value is given, since a reaction is crossed far faster than any lasts, so that the rate would rest on what happens next."}, {"member": "bare Mo(110)", "note": "thiophene → C₄H₄S*, with its ring open. Its saddle is very loose, or another motion's. In r²SCAN+rVV10 that rate is 10^4.4 s⁻¹. Even unreacted, the molecule stays bound for over a second.", "r²SCAN+rVV10": 0.9, "rev-vdW-DF2": 0.9, "optB88-vdW": 0.9}, {"member": "bare Ru(0001)", "note": "thiophene → C₄H₄S*, with its ring open. In r²SCAN+rVV10 that rate is 10^4.4 s⁻¹. Even unreacted, the molecule stays bound for over a second.", "r²SCAN+rVV10": 0.9, "rev-vdW-DF2": 0.9, "optB88-vdW": 0.9}, {"member": "bare TiN(100)", "note": "thiophene → C₄H₃S* + H*, by C–H scission, on the face's metal atoms. Another reaction is quicker, but mostly turns back (thiophene → C₄H₄S*, with its ring open). No value is given, since a reaction is crossed far faster than any lasts, so that the rate would rest on what happens next."}, {"member": "bare W(110)", "note": "thiophene → C₄H₄S*, with its ring open. Its saddle is very loose, or another motion's. In r²SCAN+rVV10 that rate is 10^4.4 s⁻¹. Even unreacted, the molecule stays bound for over a second.", "r²SCAN+rVV10": 0.9, "rev-vdW-DF2": 0.9, "optB88-vdW": 0.9}], "agreement": {"margin": 0.05, "all methods": {"on_each_member's_sign": {"agree": 3, "disagree": 0}, "on_each_pair's_order": {"agree": 0, "disagree": 0, "too_close_to_tell": 3}}, "rev-vdW-DF2 against r²SCAN+rVV10": {"on_each_member's_sign": {"agree": 3, "disagree": 0}, "on_each_pair's_order": {"agree": 0, "disagree": 0, "too_close_to_tell": 3}, "mean_difference": 0.0, "mean_absolute_difference_as_percent_of_the_mean_size": 0.0, "mean_absolute_difference_in_changes_between_members_as_percent_of_their_mean_size": null}, "optB88-vdW against r²SCAN+rVV10": {"on_each_member's_sign": {"agree": 3, "disagree": 0}, "on_each_pair's_order": {"agree": 0, "disagree": 0, "too_close_to_tell": 3}, "mean_difference": 0.0, "mean_absolute_difference_as_percent_of_the_mean_size": 0.0, "mean_absolute_difference_in_changes_between_members_as_percent_of_their_mean_size": null}}}]}